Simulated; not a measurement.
{"formula": "La2Ni12P7", "space_group": "P-6", "property": "electric field gradients and quadrupole couplings", "method": {"name": "r²SCAN", "program": "our DFT code", "known_error": "In our tests on 74 crystals, 83 quadrupole couplings of various elements lay typically 10% from the measured ones, and within 25% four times in five, though small ones can be far off."}, "notes": ["The gradients are for atoms at rest. Vzz is the tensor's principal value of largest size. A coupling is the size of eQVzz/h, for the isotope's tabulated quadrupole moment Q (Stone, IAEA, INDC(NDS)-0833, 2021). A site's number counts its element's sites in the structure's order.", "The gradient at Ni1, Ni2, Ni3 and Ni4 is less sure than the known error says. In our repeats of gradients over 0.3 × 10²¹ V/m² that passed our other checks, our DFT code's and VASP's sizes differed by over a quarter at 17 of 48 sites of Ni and 12 of 44 of Ir, against 4% of all others."], "caution": "Some of these results are doubtful; see the notes after them.", "structure": {"cell": {"a": 9.079, "c": 3.773}, "sites": [["La", "1a", 0, 0, 0], ["La", "1d", "1/3", "2/3", 0.5], ["Ni", "3j", 0.0965, 0.3936, 0], ["Ni", "3j", 0.3968, 0.2094, 0], ["Ni", "3k", 0.0428, 0.7579, 0.5], ["Ni", "3k", 0.5544, 0.129, 0.5], ["P", "1e", "2/3", "1/3", 0], ["P", "3j", 0.0676, 0.6333, 0], ["P", "3k", 0.2729, 0.0361, 0.5]], "relaxed_in": "r²SCAN", "starting_structure": "a calculated one from the Alexandria database"}, "values": {"sites": {"La1": {"Vzz_1e21_V_per_m2": 0.36, "asymmetry": 0.0, "Vzz_axis": "along c", "isotope": "139La", "quadrupole_coupling_size_MHz": 1.78, "highest_NQR_line_MHz": 0.382}, "La2": {"Vzz_1e21_V_per_m2": -1.7, "asymmetry": 0.0, "Vzz_axis": "along c", "isotope": "139La", "quadrupole_coupling_size_MHz": 8.48, "highest_NQR_line_MHz": 1.82}, "Ni1": {"Vzz_1e21_V_per_m2": 2.86, "asymmetry": 0.13, "isotope": "61Ni", "quadrupole_coupling_size_MHz": 11.2, "highest_NQR_line_MHz": 5.61}, "Ni2": {"Vzz_1e21_V_per_m2": 1.77, "asymmetry": 0.41, "isotope": "61Ni", "quadrupole_coupling_size_MHz": 6.94, "highest_NQR_line_MHz": 3.57}, "Ni3": {"Vzz_1e21_V_per_m2": 2.11, "asymmetry": 0.27, "isotope": "61Ni", "quadrupole_coupling_size_MHz": 8.26, "highest_NQR_line_MHz": 4.18}, "Ni4": {"Vzz_1e21_V_per_m2": 0.92, "asymmetry": 0.75, "isotope": "61Ni", "quadrupole_coupling_size_MHz": 3.6, "highest_NQR_line_MHz": 1.96}, "P1": {"Vzz_1e21_V_per_m2": 4.01, "asymmetry": 0.0}, "P2": {"Vzz_1e21_V_per_m2": -2.83, "asymmetry": 0.95}, "P3": {"Vzz_1e21_V_per_m2": 2.78, "asymmetry": 0.4}}}, "ground_state": {"method": "r²SCAN", "program": "our DFT code", "energy_above_hull_meV_per_atom": 60, "magnetic_order": "none"}, "notes_on_the_results": {"notes": ["At Ni1, Ni2, Ni3, Ni4, P1, P2 and P3, a coarser mesh of k-points may change the gradient by up to a quarter, or by 0.04 × 10²¹ V/m² where it is small.", "Where the asymmetry is near 1, Vzz's sign and axis say little."]}, "run_times": {"this_property": ["Our DFT code, r²SCAN single point with electric field gradients, 2 runs (21 atoms): 46 s (468 k-points) and 64 s (833 k-points) on 16 vCPUs (Intel Xeon)."]}}